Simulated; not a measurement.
{"material": "amorphous SiO₂/largely crystalline HfO₂ with an oxide layer of 50% Ca and 50% Pr", "family": "dipole layers between amorphous silica and largely crystalline hafnia", "design": {"dopant": "Pr", "codopant": "Ca", "share": 50}, "added_cations_1e14_per_cm2": {"Ca": 3.63, "Pr": 3.63}, "method": "Learned potentials made this structure. NEP89 quenched the two films, and PET-MAD relaxed them, and then, with every mass set to 25 u, melted the middle of the stack at 5000 K, held it at 3200 K for 4.5 ps, cooled it to 1400 K in 9 ps and then to 100 K, and relaxed it. r²SCAN in our DFT code at 500 eV (PAW, Γ point, dipole correction) then relaxed it for up to 12 steps, towards 0.12 eV/Å. Atoms tagged 0 stayed where the potentials put them, and those tagged 2 moved as one body. The undoped stacks' and crystalline oxides' values were calculated beforehand in our DFT code, with the same PAW files. A threshold shift is the vacuum step of a blank, which is the same stack with a layer of HfO₂, less this stack's. The learned potential is poor for open 4f shells, so it melted La in place of Pr, and only the DFT relaxation tells the two apart. There Pr is trivalent, with its 4f electrons held in the core, so their levels are left out of the gap.", "check_against_measurements": "This method missed its check: for six elements, differences between mean shifts were 0.32 V off, where 0.25 was allowed and predicting no change gives 0.44. That supports a large change's direction, and not its size. The other quantities are unchecked. No measured shift was compared for Ca. No measured shift was compared for Pr.", "limits": "There is no silicon channel, gate metal or fixed charge, and the layer was put at the interface by hand. The potentials have no explicit long-range electrostatics. PET-MAD's energies favour large dipoles more than r²SCAN's do, so it probably exaggerates differences between layers. The slab's free faces can set its gap. The melt's height is fixed by an assumed volume for each oxide, which the added thickness mostly repeats.", "note": "This is one small glass. Its step scatters from glass to glass by 0.6 to 1.2 V, depending on the layer, so only the mean of many is a prediction. A state's shares are as our DFT code divides it among the atoms, and another division would give other shares.", "caution": "Some of these results are doubtful; see the notes after them.", "zero_of_the_shifts": "The blank only adds HfO₂ to HfO₂, which should shift nothing, yet its vacuum step lies 0.26 ± 0.05 V from that of the stack with no layer, for an unknown cause. So the zero of these shifts is unsure by about that much, and those from the blank were mostly more negative than the measured ones.", "threshold_shift_of_all_cells_V": {"mean": -0.807, "standard_error": 0.086, "cells": 125, "mean_from_the_stack_with_no_layer": -0.549}, "r2SCAN": {"vacuum_step_hafnia_less_silica_eV": -1.678, "slab_gap_eV": 3.936, "highest_filled_state_shares": {"O": 0.94, "Si": 0.04, "Hf": 0.0, "Pr": 0.0, "Ca": 0.01}, "lowest_empty_state_shares": {"O": 0.4, "Si": 0.0, "Hf": 0.6, "Pr": 0.0, "Ca": 0.0}, "threshold_shift_V": 0.93, "largest_force_left_eV_per_angstrom": 0.066, "dopants": {"Ca": {"effective_coordination_number": 5.49, "oxygen_bond_angstrom": 2.369, "share_of_its_oxygens_on_Si": 0.39, "share_of_its_oxygens_on_Hf": 0.56}, "Pr": {"effective_coordination_number": 5.28, "oxygen_bond_angstrom": 2.431, "share_of_its_oxygens_on_Si": 0.55, "share_of_its_oxygens_on_Hf": 0.5}}, "Si_O_Si_bridges": 42, "oxygens_on_one_Si": 12, "O_O_bonds": 0}, "structure_from_the_learned_potentials": {"cell_angstrom": [10.5, 10.5, 29.0], "elements": "O Si Si O Si Si O O O O O O O O Si Si O Si O O Si O Si O O O O O O O O O Si Si Si Si O Si O O O O O O O O O Si Si Si O O Si O Si Si Si O O Si O Si O O O O O O O O Si O O O O Hf O Hf Hf O O Hf O O Hf O O O O O O O O O Hf O O O O Hf Hf O Hf Hf Hf O O Hf O Hf O O Hf Hf Hf O Hf O Hf Hf O Hf O O O O O O O O O O O O Hf O O Hf O O Hf Hf O O O O Pr Pr O Pr Ca Ca O O O Pr O Ca O O O Ca", "tags": "001111010100100111101010100001111000001110011111100001000101111000001001212112212111211222221112121212211222212222211212111111122121111222211212111111111111111111", "positions_angstrom": [[3.792, 8.636, 7.684], [7.759, 6.128, 5.951], [9.701, 1.012, 9.484], [4.259, 9.671, 12.099], [0.264, 8.55, 9.037], [0.237, 0.693, 12.16], [2.529, 9.743, 5.755], [3.93, 5.264, 9.876], [0.84, 8.974, 7.558], [9.668, 7.33, 9.036], [9.82, 1.981, 8.087], [0.315, 0.647, 6.067], [1.407, 8.135, 10.092], [5.934, 2.507, 5.661], [5.158, 8.145, 8.426], [3.014, 0.288, 11.926], [8.554, 3.384, 11.742], [3.145, 1.41, 9.041], [0.182, 1.766, 13.357], [5.305, 6.587, 8.043], [1.856, 7.311, 15.226], [7.894, 6.068, 7.562], [5.708, 4.871, 12.273], [7.062, 10.428, 5.615], [6.643, 2.996, 9.743], [6.581, 5.103, 5.503], [7.075, 1.338, 7.813], [5.059, 8.904, 5.378], [7.426, 7.683, 5.542], [5.085, 8.432, 10.021], [4.834, 6.179, 12.631], [8.272, 0.972, 10.329], [7.719, 3.99, 10.559], [0.003, 4.905, 6.09], [1.467, 10.311, 6.84], [2.9, 5.617, 5.884], [6.392, 8.9, 7.683], [5.436, 4.038, 5.968], [4.657, 3.643, 11.749], [6.995, 9.404, 11.683], [9.412, 10.243, 12.33], [0.161, 3.307, 5.937], [8.515, 2.015, 5.764], [6.712, 5.184, 11.07], [1.549, 10.172, 12.324], [0.28, 1.412, 10.673], [2.926, 2.904, 9.688], [7.933, 0.275, 11.827], [6.114, 1.608, 9.097], [7.073, 1.446, 6.194], [10.377, 5.223, 7.689], [4.625, 1.343, 8.392], [3.629, 8.592, 6.048], [8.758, 4.775, 9.608], [6.535, 8.962, 6.044], [9.963, 1.967, 6.467], [4.356, 5.309, 8.308], [2.239, 4.652, 11.769], [9.2, 5.596, 5.369], [3.345, 4.003, 10.809], [3.018, 0.451, 10.327], [5.54, 9.642, 11.034], [9.925, 9.928, 9.284], [1.372, 5.433, 5.416], [4.016, 4.548, 5.297], [2.956, 5.472, 7.51], [5.168, 4.098, 7.584], [2.117, 0.875, 7.914], [0.81, 6.062, 15.162], [3.246, 7.139, 5.476], [9.157, 5.873, 8.542], [5.77, 0.583, 10.353], [4.246, 7.492, 23.703], [5.754, 1.014, 18.095], [0.749, 10.306, 23.658], [6.169, 10.256, 19.628], [5.68, 6.402, 17.735], [0.748, 3.686, 22.168], [4.249, 8.938, 22.181], [7.824, 1.191, 16.361], [6.0, 5.101, 21.686], [2.425, 5.013, 19.411], [6.245, 3.675, 17.787], [7.732, 9.036, 20.11], [4.248, 3.685, 22.17], [8.444, 6.123, 16.362], [2.13, 4.046, 17.664], [6.0, 10.351, 21.696], [0.748, 5.051, 23.643], [7.746, 10.305, 23.657], [7.75, 5.052, 23.643], [2.498, 5.1, 21.687], [7.674, 3.777, 20.003], [9.215, 8.746, 17.959], [2.469, 10.284, 19.497], [7.746, 2.248, 23.699], [0.195, 5.916, 18.406], [7.746, 7.492, 23.701], [1.907, 1.656, 16.034], [5.997, 6.347, 23.273], [7.634, 7.496, 17.568], [4.246, 2.246, 23.701], [0.748, 8.939, 22.183], [0.925, 2.392, 17.543], [7.697, 2.301, 18.028], [2.499, 2.571, 21.886], [9.498, 7.825, 21.891], [7.748, 8.938, 22.182], [9.497, 10.351, 21.701], [6.098, 4.996, 19.281], [5.997, 7.824, 21.89], [2.497, 10.352, 21.698], [9.497, 6.346, 23.273], [9.496, 1.104, 23.282], [2.498, 6.347, 23.273], [0.766, 9.357, 20.035], [9.448, 4.899, 19.601], [0.748, 2.248, 23.698], [9.438, 10.046, 19.483], [5.997, 1.1, 23.28], [2.295, 1.602, 18.85], [10.183, 5.252, 16.575], [4.776, 8.762, 15.892], [4.283, 9.437, 20.014], [0.733, 3.952, 20.099], [2.866, 9.528, 17.722], [10.17, 0.782, 18.003], [9.497, 2.572, 21.887], [4.252, 10.304, 23.655], [2.738, 7.276, 13.865], [4.249, 5.051, 23.643], [6.068, 8.931, 18.086], [3.173, 6.786, 19.139], [9.414, 3.555, 17.992], [4.089, 7.928, 17.768], [9.499, 5.1, 21.686], [5.996, 2.572, 21.887], [7.747, 3.687, 22.168], [2.498, 7.826, 21.891], [7.906, 0.993, 19.529], [6.11, 10.247, 16.369], [2.498, 1.102, 23.281], [7.869, 6.218, 19.195], [0.748, 7.492, 23.702], [2.965, 6.899, 16.383], [7.271, 1.188, 12.972], [2.8, 7.121, 11.562], [9.639, 9.981, 15.951], [4.253, 4.184, 19.851], [1.81, 3.365, 14.124], [8.57, 2.911, 13.773], [4.142, 2.63, 17.063], [3.223, 1.507, 12.934], [6.365, 4.29, 13.642], [1.132, 8.742, 15.444], [4.816, 5.986, 14.991], [7.622, 8.91, 15.902], [2.981, 10.221, 15.387], [3.856, 3.944, 15.057], [10.42, 3.489, 15.647], [4.887, 1.024, 15.487], [5.271, 2.21, 13.618]]}, "structure_after_r2SCAN": {"cell_angstrom": [10.5, 10.5, 29.0], "elements": "O Si Si O Si Si O O O O O O O O Si Si O Si O O Si O Si O O O O O O O O O Si Si Si Si O Si O O O O O O O O O Si Si Si O O Si O Si Si Si O O Si O Si O O O O O O O O Si O O O O Hf O Hf Hf O O Hf O O Hf O O O O O O O O O Hf O O O O Hf Hf O Hf Hf Hf O O Hf O Hf O O Hf Hf Hf O Hf O Hf Hf O Hf O O O O O O O O O O O O Hf O O Hf O O Hf Hf O O O O Pr Pr O Pr Ca Ca O O O Pr O Ca O O O Ca", "tags": "001111010100100111101010100001111000001110011111100001000101111000001001212112212111211222221112121212211222212222211212111111122121111222211212111111111111111111", "positions_angstrom": [[3.792, 8.636, 7.684], [7.759, 6.128, 5.951], [9.669, 1.011, 9.476], [4.215, 9.775, 12.1], [0.216, 8.568, 9.014], [0.158, 0.618, 12.172], [2.529, 9.743, 5.755], [3.903, 5.282, 9.854], [0.84, 8.974, 7.558], [9.631, 7.343, 9.016], [9.82, 1.981, 8.087], [0.315, 0.647, 6.067], [1.338, 8.193, 10.083], [5.934, 2.507, 5.661], [5.158, 8.145, 8.426], [2.941, 0.338, 11.819], [8.501, 3.359, 11.736], [3.146, 1.394, 9.021], [0.012, 1.603, 13.428], [5.305, 6.587, 8.043], [1.596, 7.387, 14.884], [7.894, 6.068, 7.562], [5.722, 4.984, 12.202], [7.062, 10.428, 5.615], [6.635, 3.015, 9.722], [6.581, 5.103, 5.503], [7.075, 1.338, 7.813], [5.059, 8.904, 5.378], [7.426, 7.683, 5.542], [5.013, 8.451, 10.018], [4.859, 6.309, 12.488], [8.232, 0.954, 10.308], [7.72, 3.998, 10.536], [0.003, 4.905, 6.09], [1.467, 10.311, 6.84], [2.9, 5.617, 5.884], [6.392, 8.9, 7.683], [5.436, 4.038, 5.968], [4.682, 3.745, 11.669], [6.94, 9.362, 11.634], [9.337, 10.149, 12.296], [0.161, 3.307, 5.937], [8.515, 2.015, 5.764], [6.751, 5.238, 11.006], [1.532, 10.183, 12.348], [0.231, 1.366, 10.701], [2.926, 2.87, 9.701], [7.87, 0.235, 11.783], [6.112, 1.619, 9.092], [7.073, 1.446, 6.194], [10.377, 5.223, 7.689], [4.625, 1.343, 8.392], [3.629, 8.592, 6.048], [8.795, 4.751, 9.6], [6.535, 8.962, 6.044], [9.963, 1.967, 6.467], [4.356, 5.309, 8.308], [2.209, 4.687, 11.688], [9.2, 5.596, 5.369], [3.335, 4.008, 10.776], [2.962, 0.341, 10.222], [5.482, 9.667, 11.03], [9.862, 9.938, 9.23], [1.372, 5.433, 5.416], [4.016, 4.548, 5.297], [2.956, 5.472, 7.51], [5.168, 4.098, 7.584], [2.117, 0.875, 7.914], [0.615, 6.091, 14.743], [3.246, 7.139, 5.476], [9.157, 5.873, 8.542], [5.742, 0.608, 10.354], [3.905, 7.703, 23.243], [5.466, 1.206, 17.648], [0.408, 10.517, 23.198], [5.87, 10.454, 19.177], [5.389, 6.587, 17.211], [0.407, 3.898, 21.708], [3.908, 9.149, 21.721], [7.534, 1.432, 15.89], [5.659, 5.312, 21.227], [2.109, 5.172, 18.985], [5.888, 3.881, 17.327], [7.418, 9.24, 19.663], [3.906, 3.897, 21.711], [8.226, 6.284, 15.924], [1.757, 4.245, 17.243], [5.659, 10.562, 21.237], [0.406, 5.263, 23.183], [7.404, 10.517, 23.198], [7.409, 5.264, 23.184], [2.157, 5.311, 21.228], [7.307, 3.977, 19.543], [8.899, 8.913, 17.489], [2.131, 10.472, 19.056], [7.404, 2.459, 23.239], [-0.14, 6.136, 17.998], [7.404, 7.704, 23.242], [1.737, 1.823, 15.697], [5.656, 6.559, 22.813], [7.356, 7.652, 17.08], [3.905, 2.457, 23.242], [0.407, 9.151, 21.724], [0.612, 2.54, 17.1], [7.337, 2.504, 17.573], [2.157, 2.782, 21.426], [9.157, 8.036, 21.432], [7.407, 9.15, 21.722], [9.155, 10.563, 21.242], [5.739, 5.194, 18.811], [5.656, 8.036, 21.43], [2.156, 10.564, 21.239], [9.156, 6.558, 22.814], [9.155, 1.316, 22.822], [2.156, 6.559, 22.813], [0.432, 9.539, 19.587], [9.096, 5.097, 19.148], [0.407, 2.459, 23.238], [9.124, 10.215, 18.987], [5.656, 1.312, 22.82], [1.997, 1.795, 18.458], [9.942, 5.39, 16.18], [4.465, 8.894, 15.531], [3.961, 9.608, 19.534], [0.382, 4.143, 19.655], [2.508, 9.684, 17.301], [9.897, 0.912, 17.494], [9.156, 2.784, 21.428], [3.911, 10.515, 23.195], [2.596, 7.35, 13.609], [3.908, 5.263, 23.184], [5.806, 9.113, 17.659], [3.018, 6.892, 18.783], [9.065, 3.75, 17.559], [3.8, 8.142, 17.424], [9.157, 5.311, 21.226], [5.655, 2.784, 21.427], [7.405, 3.898, 21.709], [2.157, 8.037, 21.431], [7.617, 1.177, 19.042], [5.817, 10.372, 15.925], [2.156, 1.314, 22.821], [7.512, 6.408, 18.744], [0.407, 7.703, 23.242], [2.639, 7.049, 16.114], [7.185, 1.135, 12.923], [2.827, 7.128, 11.38], [9.35, 10.112, 15.43], [3.918, 4.3, 19.414], [1.603, 3.467, 13.83], [8.39, 2.912, 13.799], [3.789, 2.719, 16.706], [3.069, 1.712, 12.615], [6.301, 4.384, 13.589], [0.791, 8.784, 15.043], [4.555, 6.086, 14.818], [7.314, 9.047, 15.421], [2.641, 10.317, 15.002], [3.62, 4.034, 14.77], [10.184, 3.58, 15.313], [4.539, 1.104, 15.117], [5.14, 2.338, 13.426]]}, "notes_on_the_results": {"known_limit": "Where our DFT code holds a lanthanide's 4f shell in the core, it uses pslibrary's PAW files with an added f projector. That projector was set by agreement with VASP, so a repeat in VASP isn't wholly independent. "}, "run_times": ["melt and quench of 2 cells with the learned potential PET-MAD, 64 runs (162 atoms): 2,072 to 5,404 s each on 4 vCPUs (AMD EPYC, Intel Xeon).", "r²SCAN relaxation in our DFT code, 126 runs (162 atoms): 146 to 1,388 s each on 16 vCPUs (AMD EPYC, Intel Xeon).", "HSE06 single point in our DFT code, 4 runs (162 atoms): 453 to 1,267 s each on 16 vCPUs (AMD EPYC, Intel Xeon)."]}